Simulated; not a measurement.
{"formula": "PbZrO4", "space_group": "I4_1md", "property": "band gap", "method": {"name": "HSE06, without phonons or spin–orbit coupling, but for the values that name the coupling", "program": "dft", "known_error": "In our tests on 150 semiconductors to which it gave 1 to 4 eV, HSE06 missed the measured gap by 0.3 eV on average, and was up to about 1 eV too narrow in ionic ones."}, "notes": ["The change that spin–orbit coupling makes to the gap is from HSE06 made self-consistent with it."], "values": {"band_gap_eV": 2.28, "gap_type": "direct", "valence_top_at": "Γ", "conduction_bottom_at": "Γ", "least_direct_gap_eV": 2.28, "band_gap_with_spin_orbit_eV": 2.3, "least_direct_gap_with_spin_orbit_eV": 2.3}, "structure": {"cell": {"a": 6.94, "c": 6.709}, "sites": [["Pb", "4a", 0, 0, 0], ["Zr", "4a", 0, 0, 0.4937], ["O", "8b", 0, 0.3033, 0.5061], ["O", "8b", 0, 0.3074, 0.9905]], "relaxed_in": "r²SCAN", "starting_structure": "a calculated one from the Alexandria database"}, "ground_state": {"method": "r²SCAN", "program": "dft", "energy_above_hull_meV_per_atom": 67, "band_gap_eV": 1.31, "band_gap_with_spin_orbit_eV": 1.34, "magnetic_order": "none"}, "notes_on_the_results": {"notes": ["The remaining notes are on the crystal's structure and ground state.", "Another structure of this formula, one built by analogy with a form of ZrGeO₄, in space group I4_1/a, lies 20 meV per atom below the crystal."]}, "run_times": {"this_property": ["HSE06 single point with band energies (12 atoms, 5×5×5 k-mesh, bands at 2 k-points): 42 s on 16 vCPUs (AMD EPYC).", "HSE06 single point (12 atoms, 3×3×3 k-mesh): 9 s on 16 vCPUs (AMD EPYC).", "HSE06+SOC single point (12 atoms, 3×3×3 k-mesh): 55 s on 16 vCPUs (AMD EPYC).", "Together these used 28 vCPU-minutes."]}}